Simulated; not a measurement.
{"formula": "TaCo", "space_group": "P6_3/mmc", "property": "electric field gradients and quadrupole couplings", "method": {"name": "r²SCAN", "program": "dft", "known_error": "In our tests on 74 crystals, none a known magnet or with a U, 83 quadrupole couplings lay typically 10% from the measured ones, but small ones can be far off, and in four salts with nearly degenerate d orbitals Fe's Mössbauer splittings were mostly 1.6 to 3 times too large."}, "notes": ["The gradients are for atoms at rest. Vzz is the tensor's principal value of largest size. A coupling is the size of eQVzz/h, for the isotope's tabulated quadrupole moment Q (Stone, IAEA, INDC(NDS)-0833, 2021). A site's number counts its element's sites in the structure's order.", "Spin–orbit coupling is left out, which can move the gradients at and beside Ta. In our tests it moved some heavy elements' by next to nothing, and Bi's in Bi₂Se₃ by over half.", "The gradients are those of the magnetic state, whose order, uneven filling of the orbitals or slight distortion can give a site a gradient or an asymmetry that the structure's symmetry forbids. Where it makes a site's atoms differ, the largest is given. An NQR line leaves out the hyperfine field of that order, which would split it.", "The remaining notes are on the crystal's structure and ground state.", "r²SCAN puts the magnetic metals Cr, Fe and Co too low in energy beside many of their compounds, so one that has been made can seem unstable, most of all where that element is among its competing phases."], "caution": "Some of these results are doubtful; see the notes after them.", "structure": {"cell": {"a": 4.98, "c": 7.759}, "sites": [["Ta", "2a", 0, 0, 0], ["Ta", "4f", "1/3", "2/3", 0.0673], ["Co", "6h", 0.8227, 0.6454, 0.25]], "relaxed_in": "r²SCAN", "starting_structure": "a calculated one from the Open Quantum Materials Database"}, "values": {"sites": {"Ta1": {"Vzz_1e21_V_per_m2": -7.63, "asymmetry": 0.0, "isotope": "181Ta", "quadrupole_coupling_size_MHz": 585, "highest_NQR_line_MHz": 125}, "Ta2": {"Vzz_1e21_V_per_m2": -4.05, "asymmetry": 0.0, "isotope": "181Ta", "quadrupole_coupling_size_MHz": 311, "highest_NQR_line_MHz": 66.6}, "Co": {"Vzz_1e21_V_per_m2": -1.96, "asymmetry": 0.36, "Vzz_axis": "along c", "isotope": "59Co", "quadrupole_coupling_size_MHz": 19.9, "highest_NQR_line_MHz": 4.21}}}, "ground_state": {"method": "r²SCAN", "program": "dft", "energy_above_hull_meV_per_atom": 95, "magnetic_order": "ferromagnetic", "kind_of_order_is_decided_in_this_method": false}, "notes_on_the_results": {"notes": ["By Löwdin's projections, Co's d orbitals hold 7.84 electrons, and dxy + dx²−y² − (dxz + dyz)/2 − dz² is −0.08, with z along the axis of Vzz. These counts move charge from anions to cations, so they compare only between sites with like neighbours, and to about 0.03 electron. A positive imbalance makes Vzz more positive, but uneven p orbitals, which aren't counted, often outweigh it.", "At Ta1 and Ta2, a coarser mesh of k-points may change the gradient by up to a quarter, or by 0.04 × 10²¹ V/m² where it is small.", "The remaining notes are on the crystal's structure and ground state.", "The crystal lies 95 meV per atom above another structure of this formula, one built by analogy with a form of TaIr, in space group Pm-3m.", "The magnetic order is undecided, since the lowest states are too close to rank with confidence. DFT often gives a metal weak moments that the real one lacks, so this one's may not be real."]}, "run_times": {"this_property": ["r²SCAN single point with electric field gradients, 2 runs (12 atoms, spin-polarised): 30 s (700 k-points) and 77 s (1,352 k-points) on 16 vCPUs (Intel Xeon).", "r²SCAN single point (12 atoms, 700 k-points, spin-polarised): 37 s on 16 vCPUs (Intel Xeon).", "Together these used 38 vCPU-minutes."]}}